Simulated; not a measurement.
{"formula": "Y4ScIr5", "space_group": "P4/mmm", "property": "relaxed structure and formation energy", "method": {"name": "r²SCAN", "program": "our DFT code", "known_error": "On alloys and other crystals with few anions or none in our tests, it missed measured formation enthalpies by 0.05 eV per atom and volumes by 1.5% on average. Its competing phases and elements may have used any of our builds. Put on one zero, their energies agreed within 0.13 meV per atom in nine of ten, but about one magnetic run in fifty ended in another state."}, "notes": ["A learned potential took the relaxation's first steps, and DFT finished it. No distortion of lower symmetry was looked for, except any that an order of spins or orbitals brings, so the crystal may be unstable against one.", "The values with spin–orbit coupling rest on a further run, with no atom moved. All the others leave it out. In our tests on six compounds, our DFT code and VASP differed by 0.01 eV per atom on average in the coupling's effect on the formation energy.", "The hull is built from a list of measured and predicted phases of these elements, in the same method. Most of those were relaxed by a learned potential and then loosely by DFT, which in a few left the potential's cell as it was.", "In our tests the cohesive energies of 22 transition metals missed by 0.4 eV per atom on average, and a compound carries its elements' errors in proportion.", "The states at the Fermi level are averaged over about 0.1 eV.", "A label such as Y1 counts that element's sites, in the structure's order.", "The formation energy is relative to hcp Y (ferromagnetic in r²SCAN, unlike the real metal; the moments lower that metal by about 40 meV per Y atom), hcp Sc (ferromagnetic in r²SCAN, unlike the real metal; the moments lower that metal by about 40 meV per Sc atom) and fcc Ir.", "Our list of phases has no other structure of this formula, so none was compared."], "values": {"formation_energy_eV_per_atom": -0.897, "energy_above_hull_meV_per_atom": 18, "cohesive_energy_eV_per_atom": 6.51, "band_gap_eV": 0.0, "states_at_fermi_level_per_eV_per_atom": 0.29, "unenhanced_sommerfeld_coefficient_mJ_per_K2_per_mol_of_atoms": 0.67, "density_g_per_cm3": 11.76, "volume_Å3_per_atom": 19.22, "magnetic_order": "none", "formation_energy_with_spin_orbit_eV_per_atom": -0.871, "band_gap_with_spin_orbit_eV": 0.0, "states_at_fermi_level_with_spin_orbit_per_eV_per_atom": 0.29, "dimensions_of_bonding": 3, "is_polar": false, "nearest_neighbours_Å": {"Sc–Ir": 2.81, "Y–Ir": 2.94}, "neighbours": {"Y1": "8 Ir (4 at 2.94 and 4 at 2.98 Å), 5 Y (4 at 3.32 and 1 at 3.55 Å) and 1 Sc at 3.37 Å", "Y2": "8 Ir at 2.95 Å and 6 Y (4 at 3.32 and 2 at 3.55 Å)", "Sc": "8 Ir at 2.81 Å, 4 Sc at 3.32 Å and 2 Y at 3.37 Å", "Ir1": "8 Y at 2.95 Å and 4 Ir at 3.32 Å", "Ir2": "4 Sc at 2.81 Å, 4 Y at 2.98 Å and 5 Ir (1 at 3.09 and 4 at 3.32 Å)", "Ir3": "8 Y (4 at 2.94 and 4 at 2.95 Å) and 4 Ir at 3.32 Å"}, "lowest_mixture_of_other_formulas": [{"formula": "Y4Ir3", "space_group": "R-3m", "share_of_atoms": 0.56, "formation_energy_eV_per_atom": -0.859, "structure_is_from": "Alexandria"}, {"formula": "YIr2", "space_group": "Fd-3m", "share_of_atoms": 0.24, "formation_energy_eV_per_atom": -0.872, "structure_is_from": "the Materials Project"}, {"formula": "ScIr", "space_group": "Pm-3m", "share_of_atoms": 0.2, "formation_energy_eV_per_atom": -1.122, "structure_is_from": "the Materials Project"}], "energy_above_that_mixture_meV_per_atom": 18}, "structure": {"cell": {"a": 3.324, "c": 17.401}, "sites": [["Y", "2g", 0, 0, 0.1937], ["Y", "2g", 0, 0, 0.3979], ["Sc", "1a", 0, 0, 0], ["Ir", "1d", 0.5, 0.5, 0.5], ["Ir", "2h", 0.5, 0.5, 0.0888], ["Ir", "2h", 0.5, 0.5, 0.2951]], "relaxed_in": "r²SCAN", "before_relaxation": {"source": "a calculated one from the Alexandria database", "space_group": "P4/mmm", "cell": {"a": 3.312, "c": 17.781}, "sites": [["Y", "2g", 0, 0, 0.1935], ["Y", "2g", 0, 0, 0.3977], ["Sc", "1a", 0, 0, 0], ["Ir", "1d", 0.5, 0.5, 0.5], ["Ir", "2h", 0.5, 0.5, 0.0887], ["Ir", "2h", 0.5, 0.5, 0.295]]}}, "notes_on_the_results": {"notes": ["No lower state came from starting with parallel spins.", "It has no gap, as the valence and conduction bands overlap, by at least 0.62 eV.", "With spin–orbit coupling it has no gap, as the valence and conduction bands overlap by at least 0.49 eV. Without it there is none, as they overlap by at least 0.62 eV. The two overlaps come from different k-points, so a change in them needn't all be the coupling's."]}, "run_times": {"relaxation_and_ground_state": ["The learned potential PET-MAD, first guess at the structure, which DFT may not use (10 atoms): 9 s on 4 vCPUs (AMD EPYC).", "Our DFT code, r²SCAN single point, 5 runs (10 atoms): from 11 s (162 k-points, light settings) to 21 s (484 k-points) on 4 vCPUs (AMD EPYC), summing to 86 s.", "Our DFT code, r²SCAN relaxation, 2 runs (10 atoms): 11 s (484 k-points, 4 steps) and 15 s (256 k-points, 5 steps) on 16 vCPUs (AMD EPYC).", "Our DFT code, r²SCAN single point with band energies, 2 runs (10 atoms, 288 k-points): 12 s (bands at 141 k-points) and 18 s (bands at 369 k-points) on 16 vCPUs (AMD EPYC).", "Our DFT code, r²SCAN single point with band energies, 2 runs (10 atoms, 288 k-points): 18 s (bands at 7 k-points) and 35 s (bands at 68 k-points) on 4 vCPUs (AMD EPYC).", "Our DFT code, r²SCAN single point with density of states (10 atoms, 98 k-points, 784-point k-mesh for the density of states): 24 s on 4 vCPUs (AMD EPYC).", "Our DFT code, r²SCAN+SOC single point with density of states (10 atoms, 98 k-points, 784-point k-mesh for the density of states): 20 s on 16 vCPUs (AMD EPYC).", "Our DFT code, r²SCAN+SOC single point with band energies (10 atoms, 98 k-points, bands at 13 k-points): 7 s on 16 vCPUs (AMD EPYC).", "Together these used 34 vCPU-minutes."]}}